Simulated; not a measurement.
{"formula": "C14H14BrNO2", "space_group": "Cc", "property": "Bader charges", "method": {"name": "r²SCAN+rVV10, with Bader's analysis of the density", "program": "our DFT code", "known_error": "In our tests on over 100 crystals, our DFT code's and VASP's mean charges of an element differed by 0.01 e in the median, and by about 0.3 e at most, in perchlorates, where our DFT code's match a calculation with all the electrons."}, "notes": ["Sites are numbered by element in the order of the structure's list, and are given only where an element's atoms differ by 0.05 e or more.", "A Bader charge is not an oxidation state: in a salt it's usually smaller, and in an alloy it also counts how the atoms share the space.", "Our own script averages the atoms' charges, and gives any maximum of the density on a bond between two like atoms of a non-metal or metalloid to those atoms.", "The remaining notes are on the crystal's structure and ground state.", "In a crystal of molecules, the gap in r²SCAN+rVV10 was typically 35 to 45% narrower than by G₀W₀ in our tests."], "structure": {"cell": {"a": 6.193, "b": 17.502, "c": 11.996, "beta": 104.3}, "sites": [["C", "4a", 0, 0.0039, 0], ["C", "4a", 0.0253, 0.1966, 0.9966], ["C", "4a", 0.0848, 0.1343, 0.0854], ["C", "4a", 0.1196, 0.2707, 0.8453], ["C", "4a", 0.1447, 0.371, 0.2233], ["C", "4a", 0.1621, 0.2099, 0.9222], ["C", "4a", 0.1848, 0.4743, 0.0752], ["C", "4a", 0.2569, 0.4446, 0.6001], ["C", "4a", 0.2998, 0.4193, 0.1756], ["C", "4a", 0.3006, 0.1945, 0.4158], ["C", "4a", 0.334, 0.4415, 0.0015], ["C", "4a", 0.3416, 0.256, 0.4917], ["C", "4a", 0.4188, 0.3783, 0.0928], ["C", "4a", 0.4412, 0.1806, 0.3435], ["H", "4a", 0.0236, 0.3412, 0.1561], ["H", "4a", 0.0049, 0.4682, 0.0453], ["H", "4a", 0.0988, 0.1282, 0.6236], ["H", "4a", 0.0651, 0.1551, 0.168], ["H", "4a", 0.1622, 0.1561, 0.4144], ["H", "4a", 0.2278, 0.2819, 0.7884], ["H", "4a", 0.2316, 0.3308, 0.2883], ["H", "4a", 0.2571, 0.1163, 0.0944], ["H", "4a", 0.2585, 0.4224, 0.9142], ["H", "4a", 0.2339, 0.2669, 0.549], ["H", "4a", 0.3038, 0.1728, 0.926], ["H", "4a", 0.3437, 0.3232, 0.0634], ["H", "4a", 0.417, 0.4492, 0.2451], ["H", "4a", 0.4156, 0.1314, 0.2872], ["O", "4a", 0.1565, -0.0023, 0.4557], ["O", "4a", 0.1796, 0.396, 0.6513], ["N", "4a", 0.4473, 0.4339, 0.56], ["Br", "4a", 0.4667, 0.0641, 0.8013]], "relaxed_in": "r²SCAN+rVV10", "starting_structure": "a measured one from the Crystallography Open Database"}, "values": {"mean_charges_e": {"C": 0.21, "H": 0.07, "O": -1.23, "N": -1.29, "Br": -0.16}, "charges_of_unlike_sites_e": {"C1": 1.48, "C2": -0.03, "C3": 0.35, "C4": -0.05, "C5": -0.03, "C6": -0.06, "C7": -0.02, "C8": 1.47, "C9": 0.05, "C10": -0.06, "C11": -0.01, "C12": -0.07, "C13": -0.02, "C14": -0.05, "H1": 0.07, "H2": 0.11, "H3": 0.04, "H4": 0.06, "H5": 0.06, "H6": 0.07, "H7": 0.09, "H8": 0.09, "H9": 0.08, "H10": 0.06, "H11": 0.08, "H12": 0.04, "H13": 0.05, "H14": 0.07}, "mean_basin_volumes_Å3": {"C": 9.3, "H": 6.6, "O": 19.3, "N": 11.7, "Br": 35.7}}, "ground_state": {"method": "r²SCAN+rVV10", "program": "our DFT code", "energy_above_hull_meV_per_atom": 218, "magnetic_order": "none"}, "notes_on_the_results": {"notes": ["The basins leave out 2% of the cell, where the density is under 0.001 electrons per bohr³.", "The remaining notes are on the crystal's structure and ground state.", "Its volume ends 7% smaller than in the measured structure from which it began. The calculation leaves out thermal and zero-point expansion."]}, "run_times": {"this_property": ["Our DFT code, r²SCAN+rVV10 single point with Bader charges (64 atoms, 72 k-points): 61 s on 16 vCPUs (Intel Xeon)."]}}